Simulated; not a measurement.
{"formula": "CsNH2", "space_group": "P1", "property": "band gap", "method": {"name": "HSE06, without phonons or spin–orbit coupling, but for the values that name the coupling", "program": "dft", "known_error": "In our tests on 150 semiconductors to which it gave 1 to 4 eV, HSE06 missed the measured gap by 0.3 eV on average, and was up to about 1 eV too narrow in ionic ones."}, "notes": ["Coordinates of k are in the reciprocal axes of the conventional cell."], "caution": "The crystal's structure or ground state is in some doubt; see the notes after the results.", "structure": {"cell": {"a": 4.169, "b": 4.366, "c": 4.597, "alpha": 80.49, "beta": 68.07, "gamma": 77.4}, "sites": [["Cs", "1a", 0, 0, 0], ["N", "1a", 0.5701, 0.3892, 0.6337], ["H", "1a", 0.4358, 0.4841, 0.4837], ["H", "1a", 0.732, 0.5489, 0.5959]], "relaxed_in": "r²SCAN", "starting_structure": "a calculated one from the Open Quantum Materials Database"}, "values": {"band_gap_eV": 3.11, "gap_type": "indirect", "valence_top_at": "zone-boundary point k = (0.5, 0, 0.5)", "conduction_bottom_at": "Γ", "least_direct_gap_eV": 3.23, "least_direct_gap_at": "Γ", "band_gap_with_spin_orbit_eV": 3.11}, "ground_state": {"method": "r²SCAN", "program": "dft", "energy_above_hull_meV_per_atom": 10, "band_gap_eV": 2.34, "magnetic_order": "none"}, "notes_on_the_results": {"notes": ["Spin–orbit coupling doesn't change the gap in r²SCAN on this structure, and so is taken not to change HSE06's.", "The remaining notes are on the crystal's structure and ground state.", "Started from a learned potential's guess instead, DFT relaxes the crystal into another form, with space group Cm and 17.78 Å³ per atom, which is 5 meV per atom lower.", "The crystal lies 10 meV per atom above another structure of this formula, one built by analogy with a form of RbNH₂, in space group P2_1/m."]}, "run_times": {"this_property": ["HSE06 single point with band energies (4 atoms, 150 k-points, bands at 4 k-points): 7 s on 16 vCPUs (AMD EPYC).", "r²SCAN+SOC single point with band energies (4 atoms, 140 k-points, with a search for the band edges over many further k-points): 14 s on 16 vCPUs (Intel Xeon).", "Together these used 5.6 vCPU-minutes.", "Of these, the runs added for a study of the band edges with spin–orbit coupling (methods run: r²SCAN+SOC) used 3.7 vCPU-minutes.", "A calculation may also rest on runs that weren't added for it."]}}